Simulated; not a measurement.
{"formula": "Ag5In6", "space_group": "C2/m", "property": "electric field gradients and quadrupole couplings", "method": {"name": "r²SCAN", "program": "dft", "known_error": "In our tests on 74 crystals, 83 quadrupole couplings of various elements lay typically 10% from the measured ones, and within 25% four times in five, though small ones can be far off."}, "notes": ["The gradients are for atoms at rest. Vzz is the tensor's principal value of largest size. A coupling is the size of eQVzz/h, for the isotope's tabulated quadrupole moment Q (Stone, IAEA, INDC(NDS)-0833, 2021). A site's number counts its element's sites in the structure's order.", "Spin–orbit coupling is left out, which can move the gradients at and beside In. In our tests it moved some heavy elements' by next to nothing, and Bi's in Bi₂Se₃ by over half."], "caution": "Some of these results are doubtful; see the notes after them.", "structure": {"cell": {"a": 9.098, "b": 10.698, "c": 5.12, "beta": 106.74}, "sites": [["Ag", "2a", 0, 0, 0], ["Ag", "4g", 0, 0.275, 0], ["Ag", "4h", 0, 0.1351, 0.5], ["In", "4i", 0.3021, 0, 0.8095], ["In", "8j", 0.2099, 0.3459, 0.6961]], "relaxed_in": "r²SCAN", "starting_structure": "a calculated one from the Alexandria database"}, "values": {"sites": {"Ag1": {"Vzz_1e21_V_per_m2": 4.79, "asymmetry": 0.05}, "Ag2": {"Vzz_1e21_V_per_m2": 2.94, "asymmetry": 0.1}, "Ag3": {"Vzz_1e21_V_per_m2": 3.65, "asymmetry": 0.1}, "In1": {"Vzz_1e21_V_per_m2": -3.56, "asymmetry": 0.66, "Vzz_axis": "along c", "isotope": "115In", "quadrupole_coupling_size_MHz": 66.5, "highest_NQR_line_MHz": 10.7}, "In2": {"Vzz_1e21_V_per_m2": -6.88, "asymmetry": 0.8, "Vzz_axis": "towards a neighbouring Ag", "isotope": "115In", "quadrupole_coupling_size_MHz": 129, "highest_NQR_line_MHz": 20.3}}}, "ground_state": {"method": "r²SCAN", "program": "dft", "energy_above_hull_meV_per_atom": 71, "magnetic_order": "none"}, "notes_on_the_results": {"notes": ["At In1, a coarser mesh of k-points changes the gradient by 7%.", "By Löwdin's projections, In1's p orbital along the axis of Vzz holds 0.68 electrons, and the two across it 0.71 each on average; In2's p orbital along the axis of Vzz holds 0.80 electrons, and the two across it 0.65 each on average. These counts move charge from anions to cations, so they compare only between sites with like neighbours, and to about 0.03 electron. In our tests an imbalance of under 0.2 electron followed the gradient poorly.", "At Ag1, Ag2 and Ag3, a coarser mesh of k-points may change the gradient by up to a quarter, or by 0.04 × 10²¹ V/m² where it is small."]}, "run_times": {"this_property": ["r²SCAN single point with electric field gradients, 2 runs (11 atoms): 18 s (420 k-points) and 34 s (792 k-points) on 16 vCPUs (Intel Xeon).", "r²SCAN single point (11 atoms, 420 k-points): 42 s on 16 vCPUs (Intel Xeon).", "Together these used 25 vCPU-minutes."]}}